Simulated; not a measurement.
{"formula": "SbSeI", "space_group": "Pnma", "property": "the gap in a hybrid whose share of exact exchange follows the crystal's screening", "method": {"name": "a dielectric-dependent hybrid, starting from the crystal as relaxed in r²SCAN+rVV10", "program": "dft", "run_in": "DD-r²SCANH with spin–orbit coupling", "in_general": "DD-r²SCANH is r²SCAN with a share 1/ε∞ of exact exchange at every range. Elements beyond Ni bring spin–orbit coupling, except beside some lanthanides. Zero-point motion, narrowing wide gaps by up to 1 eV, is omitted. Allowing for both, over 39 solids (Riemelmoser et al., 2026, Nat. Commun. 17, 8323) its mean error was 0.1 eV for gaps under 4.5 eV and 0.4 above. HSE06 rivals it only below 2 eV. The DFT code gives the permittivity and the levels, and our own scripts find the band edges among them.", "caveats": ["This hybrid has no fitted number, but its authors chose r²SCAN as its base by agreement with measured band gaps, and this crystal may have been among those compared."]}, "caution": "Some of these results are doubtful; see the notes after them.", "structure": {"cell": {"a": 8.835, "b": 4.141, "c": 10.497}, "sites": [["Sb", "4c", 0.1154, 0.25, 0.1293], ["Se", "4c", 0.3357, 0.25, 0.4537], ["I", "4c", 0.015, 0.25, 0.6741]], "relaxed_in": "r²SCAN+rVV10", "starting_structure": "a measured one from the Crystallography Open Database"}, "values": {"band_gap_by_DD-r²SCANH_in_eV": 1.92, "excess_of_the_least_direct_gap_over_the_band_gap_by_DD-r²SCANH_in_eV": 0.05, "electronic_permittivity_by_r²SCAN": 9.79}, "notes_on_the_results": {"notes": ["The DFT code calculated the crystal as relaxed in r²SCAN+rVV10, with no atom moved, in the dielectric-dependent hybrid DD-r²SCANH, which here is r²SCAN with 10.2% exact exchange at every range.", "That share is the inverse of the electronic permittivity, which by perturbation theory in r²SCAN is 9.79, the mean of the principal values 7.12, 9.38 and 12.86. One share is a rough description of screening that differs so much by direction.", "Band gap in DD-r²SCANH, with spin–orbit coupling: 1.92 eV, indirect, from a point near k = (0, 0, 0.43) to a point near k = (0.33, 0, 0.41). At their nearest, the two edges' k-points lie 0.24 Å⁻¹ apart. The least direct gap is 1.97 eV, at a point near k = (0.27, 0, 0.36). Without the coupling the band gap is 2.10 eV. The change that the coupling makes was found on a coarser k-mesh. Here k is in the reciprocal axes of the conventional cell."]}, "run_times": {"this_calculation": ["r²SCAN DFPT permittivity and Born charges with their ground state (12 atoms, 40 k-points, 1,152-point k-mesh for the field's response in a reduced basis): 4.6 min on 16 vCPUs (AMD EPYC).", "r²SCAN-based global hybrid single point with band energies, 2 runs (12 atoms): 1.8 min (8 k-points, bands at 10 k-points) and 3.4 min (32 k-points, bands at 7 k-points) on 16 vCPUs.", "r²SCAN+SOC single point with band energies (12 atoms, 16 k-points, with a search for the band edges over many further k-points): 12 min on 16 vCPUs (AMD EPYC).", "r²SCAN-based global hybrid+SOC single point with band energies (12 atoms, 8 k-points, bands at 4 k-points): 2.8 min on 32 vCPUs (AMD EPYC).", "Together these used 7.3 vCPU-hours."]}}